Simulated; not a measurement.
{"formula": "SrAs", "space_group": "P-62m", "property": "point defect", "of": {"defect": "S on As's site", "site": ["As", "4h", "1/3", "2/3", 0.2076]}, "method": {"name": "HSE06 supercell at one k-point, with the atoms held where r²SCAN+rVV10 left them after a search in PBEsol, and corrected for its size", "program": "VASP 6.6.1, with our DFT code for the band gap and the permittivities, and pydefect 0.10.1 for the correction", "known_error": "Twenty donors' levels were 0.13 eV from measured ones on average, but the eight deeper than 0.1 eV were 0.3 off and the worst 1.2; it binds localised holes less deeply than our study in r²SCAN, by up to 2 eV in the widest gaps."}, "notes": ["Charges from +1 to −1 were calculated, in a supercell of 48 atoms whose images lie 10.3 Å apart. There, at one mean-value k-point, away from Γ, VASP relaxed eleven defect structures with PBEsol, and then, with r²SCAN+rVV10, the best at each charge that the defect held. A relaxation stops, often at its first step in the second functional, once it is predicted to gain under 4 meV more in the first or 8 meV in the second, and that gain is counted. One that runs out of steps may have up to 50 meV left. The size correction (after Kumagai and Oba) uses a static permittivity of 9.4 to 15.6 by axis. Of two sites it is on the one that is lowest at a charge of +1, by 0.04 eV in PBEsol. Its other charges were started only there, and on another site its levels may differ.", "Only the nearest neighbours are listed, so longer bonds may be left out."], "caution": "The crystal's structure or ground state is in some doubt; see the notes after the results.", "structure": {"cell": {"a": 8.268, "c": 6.188}, "sites": [["Sr", "3f", 0.3116, 0, 0], ["Sr", "3g", 0.646, 0, 0.5], ["As", "2e", 0, 0, 0.298], ["As", "4h", "1/3", "2/3", 0.2076]], "relaxed_in": "r²SCAN+rVV10", "starting_structure": "a calculated one from the Materials Project"}, "values": {"host_band_gap_eV": 0.65, "stable_charges": [0, -1], "further_charges_may_be_stable": true, "transition_levels": [{"charges": "0/-1", "above_valence_band_eV": 0.2, "below_conduction_band_eV": 0.45}]}, "ground_state": {"method": "r²SCAN+rVV10", "program": "our DFT code", "energy_above_hull_meV_per_atom": 0, "magnetic_order": "none"}, "notes_on_the_results": {"notes": ["VASP then ran HSE06 on three of the defect's structures and on the perfect cell, with the atoms held. Those are the states that were stable in r²SCAN or might become so, and the hybrid hasn't tested any other charge. The valence-band top is the perfect cell's highest level, moved by r²SCAN's step from its k-point to the true top, and the gap of 0.7 eV is HSE06's by our DFT code.", "As the Fermi level rises through the gap, the defect's charge goes from 0 to −1. (0/−1) lies 0.20 eV above the valence-band top and 0.45 eV below the conduction-band bottom. No positive state was found to be stable in the gap (but no starting structure put a second hole into the first one's distortion).", "Counting from the valence-band top, the study from r²SCAN+rVV10's energies, in the same gap, has (0/−1) at 0.21 eV. That study's energy at a charge of 0 isn't plain r²SCAN's, whose self-interaction tends to spread a carrier. The trapped hole's energy is taken from its orbital, as calculated in the same structure without that carrier.", "At a charge of 0, with one unpaired electron and 81% of the atoms' spin on two As, it has 6 Sr at 3.04 to 3.07 Å and 2 As at 3.41 Å, where As had 1 As at 2.57 Å and 6 Sr at 3.13 to 3.23 Å, and lies 0.3 Å off the site. At a charge of −1, it has 6 Sr at 3.01 to 3.06 Å and 2 As at 3.28 to 3.31 Å, where As had 1 As at 2.57 Å and 4 Sr at 3.13 to 3.23 Å, and lies 0.3 Å off the site.", "The remaining notes are on the crystal's structure and ground state.", "In r²SCAN+rVV10, a gap as narrow as this crystal's is often half the real one, or less."]}, "run_times": {"this_property": ["Our DFT code, r²SCAN single point, 2 runs (12 atoms): 14 s (36 k-points) and 22 s (150 k-points) on 4 vCPUs (AMD EPYC).", "Our DFT code, r²SCAN single point with band energies (12 atoms, 80 k-points, bands at 64 k-points): 15 s on 16 vCPUs (AMD EPYC).", "Our DFT code, r²SCAN single point with band energies, 3 runs (12 atoms, 80 k-points): from 16 s (bands at 6 k-points) to 21 s (bands at 12 k-points) on 4 vCPUs (AMD EPYC), summing to 54 s.", "Our DFT code, HSE06 single point with band energies (12 atoms, 80 k-points, bands at 1 k-point): 72 s on 16 vCPUs (AMD EPYC).", "Our DFT code, r²SCAN DFPT Γ-point phonons, permittivity and Born charges with their ground state (12 atoms, 80 k-points, 252-point k-mesh for the density and further k-points of its own for the field's response): 2.8 min on 16 vCPUs (AMD EPYC).", "pydefect, finite-size charge corrections, 22 runs: 2 to 3 s each on 4 vCPUs, summing to 51 s.", "Its runs, timed or not, include those on the perfect crystal, and the semilocal search for the defect's structures."]}}